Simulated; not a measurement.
{"formula": "MgZn3Se4", "space_group": "P-43m", "property": "a dopant's or impurity's charge states, levels and formation energy", "of": {"defect": "Zr on Zn's site"}, "series": ["Guests on Zn's site in MgZn3Se4 (P-43m)", "Zr on Zn's site in different crystals"], "results": {"r²SCAN": {"method": {"name": "r²SCAN supercell at one k-point, searched from several starting structures in PBEsol, corrected for its size, and set against HSE06's band edges, with the energies of the states that are stable or nearly so from a larger supercell of 96 atoms", "program": "VASP 6.6.1 for the supercells and the alignment of the band edges, and our DFT code for the host's permittivities, gap in HSE06 and competing phases, with our own scripts for the search, the relaxations and the size correction", "known_error": "As it's run here, against 33 measured levels of 4d and 5d metals on a site (21 in Si or Ge), this method was 0.18 eV off on average, or 14% of the gap (35% at worst), and mostly too high, where guessing mid-gap is 26% off. Any that it didn't find in the gap (5) count as at its edge. That passed our mark. The tests of the method as it's run here weren't blind: the calculation, and our rules for which values count, were refined after results on those cases had been seen, though nothing was fitted to them. Formation energies were checked only for 8 interstitial 3d metals in Si, and were 0.43 eV (16%) from measured ones on average, and mostly too low.", "formation_energies": "They are VASP's, all lowered by 0.01 eV, which is our DFT code's difference from it on single points at a charge of +2, each with its own elements. That is because VASP's PAW files here are lighter."}, "values": {"host_band_gap_in_HSE06_eV": 2.64, "stable_charges": [2, 1, 0], "transition_levels": [{"charges": "+2/+1", "above_valence_band_eV": 1.46, "below_conduction_band_eV": 1.18}, {"charges": "+1/0", "above_valence_band_eV": 2.4, "below_conduction_band_eV": 0.23}], "formation_energy_with_fermi_level_at_valence_band_top_eV": {"+2": -1.4, "+1": 0.06, "0": 2.46, "-1": 5.5}, "formation_energy_with_fermi_level_in_mid_gap_eV": 1.24, "growth_for_these_energies": {"favours_the_defect": "most", "chemical_potentials_from_elements_at_0_K_eV": {"Zr": -1.49, "Zn": -0.04}, "in_equilibrium_with": ["the phases into which the crystal would decompose, in its place", "solid Zr₅Zn₃₉ from the Materials Project", "solid ZnSe from the Materials Project", "solid Zr₂Se₃ (structure by analogy)"]}, "unpaired_electrons": {"+2": 0, "+1": 1, "0": 2}}, "bader_charges": {"method": "Bader's partition of r²SCAN's density in our DFT code, on VASP's structures and spins, in units of e. They are usually much smaller than formal charges.", "by_the_cell's_charge": {"+2": {"guest": 2.02, "atom_that_it_replaces": 0.84, "nearest_neighbours": [{"element": "Se", "count": 4, "mean_charge": -1.08, "in_the_perfect_crystal": -1.04}]}, "+1": {"guest": 1.75, "atom_that_it_replaces": 0.84, "nearest_neighbours": [{"element": "Se", "count": 4, "mean_charge": -1.13, "in_the_perfect_crystal": -1.04}]}, "0": {"guest": 1.4, "atom_that_it_replaces": 0.84, "nearest_neighbours": [{"element": "Se", "count": 4, "mean_charge": -1.17, "in_the_perfect_crystal": -1.04}]}}}, "second_code": {"method": "Our DFT code repeated the stable states in r²SCAN as single points on VASP's structures and spins, with its own PAW files and its own energies of the elements. It then searched each for a lower electronic state, with the spin free and the atoms held. The structures, the band edges, any change in a larger supercell and any hydrogen-like estimate are taken from the first calculation, so those aren't checked.", "levels_above_valence_band": {"(+2/+1)": {"VASP_eV": 1.46, "dft_eV": 1.47, "difference_as_percent_of_the_gap": 0.4}, "(+1/0)": {"VASP_eV": 2.4, "dft_eV": 2.41, "difference_as_percent_of_the_gap": 0.2}}, "formation_energy_from_the_elements_in_mid_gap": {"VASP_eV": -0.21, "dft_eV": -0.21, "difference_as_percent": -2.4}, "search_by_charge": {"+2": "It found no state more than 0.05 eV lower.", "+1": "It found no state more than 0.05 eV lower.", "0": "It found no state more than 0.05 eV lower."}}, "g0w0": {"method": "Our DFT code ran G₀W₀ from r²SCAN, without spin–orbit coupling, on the host's own cell, with a k-mesh of 3×3×3, and on the defect's closed shells, with the supercell's 48 sites and one k-point. A closed shell's quasiparticle gives the level with the atoms held, and our own code corrects that for the cell's size, taking its charge as a point. VASP's energy of the relaxation that follows is added where an electron leaves, and subtracted where one arrives. A level that takes several electrons at once is the mean of its steps. These levels weren't converged in the cell's size or checked against measurements, and a d or f level can depend strongly on the functional from which G₀W₀ starts.", "host's_gap_eV": 3.07, "levels": {"(+2/+1)": {"r²SCAN's_level_as_percent_of_HSE06's_gap": 55, "G₀W₀'s_level_above_its_valence_band_eV": 1.79, "as_percent_of_its_gap": 58, "steps": [{"from_charge": 2, "to_charge": 1, "G₀W₀'s_level_with_the_atoms_held_eV": 2.04, "r²SCAN's_relaxation_energy_eV": 0.28, "change_in_a_larger_supercell_eV": 0.03}]}}}}, "HSE06": {"method": {"name": "HSE06 supercell at one k-point, with the atoms relaxed from where r²SCAN left them after a search in PBEsol, and corrected for its size, with r²SCAN's changes of energy in a larger supercell of 96 atoms", "program": "Our DFT code, after the semilocal runs in VASP 6.6.1, with our own scripts for the search, the relaxations and the size correction", "known_error": "As it's run here, against 33 measured levels of 4d and 5d metals on a site (21 in Si or Ge), this method was 0.12 eV off on average, or 10% of the gap (32% at worst), and mostly too high, where guessing mid-gap is 26% off. Any that it didn't find in the gap (6) count as at its edge. That passed our mark. The tests of the method as it's run here weren't blind: the calculation, and our rules for which values count, were refined after results on those cases had been seen, though nothing was fitted to them."}, "values": {"host_band_gap_eV": 2.64, "stable_charges": [2, 1, 0], "transition_levels": [{"charges": "+2/+1", "above_valence_band_eV": 1.41, "below_conduction_band_eV": 1.23}, {"charges": "+1/0", "above_valence_band_eV": 2.45, "below_conduction_band_eV": 0.19}], "capture_of_a_carrier": {"charge_before": 1, "captures": "hole", "zero_phonon_line_eV": 1.41, "relaxation_energy_eV": 0.37, "mean_phonon_energy_meV": 26, "huang_rhys_factor": 14.1, "classical_barrier_to_nonradiative_capture_eV": 0.72, "emission_peak_if_radiative_eV": 1.03, "emission_width_at_300_K_eV": 0.34}}}, "DD-RSH-CAM": {"method": {"name": "DD-RSH-CAM supercell at one k-point, with the atoms relaxed from where r²SCAN left them after a search in PBEsol, and corrected for its size, with r²SCAN's changes of energy in a larger supercell of 96 atoms", "program": "Our DFT code, after the semilocal runs in VASP 6.6.1, with our own scripts for the search, the relaxations and the size correction", "known_error": "As it's run here, against 31 measured levels of 4d and 5d metals on a site (21 in Si or Ge), this method was 0.17 eV off on average, or 13% of the gap (32% at worst), and mostly too high, where guessing mid-gap is 25% off. Any that it didn't find in the gap (6) count as at its edge. That passed our mark. It gave no value for 2 more. The tests of the method as it's run here weren't blind: the calculation, and our rules for which values count, were refined after results on those cases had been seen, though nothing was fitted to them."}, "values": {"host_band_gap_eV": 3.37, "stable_charges": [2, 1, 0], "transition_levels": [{"charges": "+2/+1", "above_valence_band_eV": 1.72, "below_conduction_band_eV": 1.65}, {"charges": "+1/0", "above_valence_band_eV": 2.79, "below_conduction_band_eV": 0.58}], "capture_of_a_carrier": {"charge_before": 1, "captures": "hole", "zero_phonon_line_eV": 1.72, "relaxation_energy_eV": 0.4, "mean_phonon_energy_meV": 27, "huang_rhys_factor": 14.8, "classical_barrier_to_nonradiative_capture_eV": 1.08, "emission_peak_if_radiative_eV": 1.32, "emission_width_at_300_K_eV": 0.36}}}}, "formation_energy_from_the_elements_in_mid_gap": {"about": "The guest comes from its element at 0 K, and any atom that it replaces returns to its own, so no compound limits their chemical potentials. The Fermi level is in the middle of HSE06's gap, and each method has its own lowest charge there. The elements have r²SCAN's structures and magnetic orders in each method, but for weak moments and moves worth under 0.05 eV, and any change that r²SCAN found in a larger supercell is added in each. Unless it's noted otherwise, the r²SCAN and rev-vdW-DF2 values are VASP's, shifted by our DFT code's difference from it on single points in r²SCAN. The HSE06 value comes from the same code and supercells as its levels, with no dispersion forces. The rev-vdW-DF2 value comes from single points in VASP on r²SCAN's structures and spins, at each charge within 0.5 eV of the lowest in r²SCAN. HSE06's and rev-vdW-DF2's formation energies haven't been checked against measurements. HSE06's value rests on elemental Zr, and a hybrid is poorly suited to a metal with partly filled d bands.", "r²SCAN": {"program": "VASP, shifted towards our DFT code", "charge": 2, "energy_eV": -0.21}, "HSE06": {"program": "our DFT code", "charge": 2, "energy_eV": -0.05, "by_charge_with_fermi_level_at_valence_band_top_eV": {"+2": -2.69, "+1": -1.29, "0": 1.17}}, "rev-vdW-DF2": {"program": "VASP, shifted towards our DFT code", "charge": 2, "energy_eV": -0.02}, "agreement": {"on_the_sign": "too near zero to tell", "spread_eV": 0.19}}, "explaining_quantities": {"about": "These are for the first supercell, and the charges that came out stable, except those whose energy is only an estimate. Each functional relaxes from the last one's structure, and stops once it's predicted to gain under 8 meV more (16 in r²SCAN, after its first step), so distances may be a few hundredths of an Å off its own minimum, or still the last one's. One k-point can split bonds that should be equal, by as much as 6% for a soft centre in a narrow gap, and so a splitting of that size doesn't show a real distortion. A guest's move off its site may be false too. Orbitals are Kohn–Sham ones at the supercell's one k-point, which misses the band edges, and count from that functional's own valence-band top with no correction for the cell's charge, so they aren't transition levels. The nearest atoms needn't all be bonded.", "host_band_edges_on_r²SCAN's_structure_with_the_mean_potentials_aligned": {"r²SCAN": {"valence_band_top_eV": 0.0, "conduction_band_bottom_eV": 2.12}, "HSE06": {"valence_band_top_eV": -0.35, "conduction_band_bottom_eV": 2.29}}, "host_static_permittivity_in_r²SCAN_principal_values": [8.8, 8.8, 8.8], "r²SCAN": {"moments_and_shares": "within VASP's atomic spheres", "nearest_atoms_of_the_replaced_atom_Å": {"Se": [2.46, 2.46, 2.47, 2.47]}, "by_charge": {"+2": {"no_atom_moved_in_this_functional": true, "nearest_atoms_Å": {"Se": [2.55, 2.55, 2.55, 2.56]}, "guest_off_its_site_Å": 0.02, "largest_move_of_a_host_atom_Å": 0.16, "the_cell's_moment_μB": 0, "highest_filled_orbital": {"eV": -0.52, "percent_on_the_guest": 0}, "lowest_empty_orbital": {"eV": 1.69, "percent_on_the_guest": 76}}, "+1": {"nearest_atoms_Å": {"Se": [2.62, 2.62, 2.63, 2.63]}, "guest_off_its_site_Å": 0.02, "largest_move_of_a_host_atom_Å": 0.17, "the_cell's_moment_μB": 1, "moment_on_the_guest_μB": 0.66, "highest_filled_orbital": {"eV": 1.5, "percent_on_the_guest": 78}, "lowest_empty_orbital": {"eV": 2.2, "percent_on_the_guest": 80}}, "0": {"nearest_atoms_Å": {"Se": [2.68, 2.68, 2.69, 2.69]}, "guest_off_its_site_Å": 0.02, "largest_move_of_a_host_atom_Å": 0.23, "the_cell's_moment_μB": 2, "moment_on_the_guest_μB": 1.2, "highest_filled_orbital": {"eV": 2.32, "percent_on_the_guest": 81}, "lowest_empty_orbital": {"eV": 3.32, "percent_on_the_guest": 50}}}}, "HSE06": {"moments_and_shares": "Hirshfeld's and Voronoi's, in our DFT code", "nearest_atoms_of_the_replaced_atom_Å": {"Se": [2.46, 2.46, 2.47, 2.47]}, "by_charge": {"+2": {"nearest_atoms_Å": {"Se": [2.54, 2.54, 2.54, 2.54]}, "guest_off_its_site_Å": 0.01, "largest_move_of_a_host_atom_Å": 0.16, "the_cell's_moment_μB": 0, "highest_filled_orbital": {"eV": -0.55, "percent_on_the_guest": 0}, "lowest_empty_orbital": {"eV": 2.35, "percent_on_the_guest": 61}}, "+1": {"nearest_atoms_Å": {"Se": [2.6, 2.6, 2.61, 2.61]}, "guest_off_its_site_Å": 0.01, "largest_move_of_a_host_atom_Å": 0.15, "the_cell's_moment_μB": 1, "moment_on_the_guest_μB": 0.77, "highest_filled_orbital": {"eV": 1.43, "percent_on_the_guest": 65}, "lowest_empty_orbital": {"eV": 2.95, "percent_on_the_guest": 62}}, "0": {"nearest_atoms_Å": {"Se": [2.66, 2.66, 2.66, 2.66]}, "guest_off_its_site_Å": 0.02, "largest_move_of_a_host_atom_Å": 0.2, "the_cell's_moment_μB": 2, "moment_on_the_guest_μB": 1.46, "highest_filled_orbital": {"eV": 2.38, "percent_on_the_guest": 66}, "lowest_empty_orbital": {"eV": 3.94, "percent_on_the_guest": 28}}}}, "DD-RSH-CAM": {"moments_and_shares": "Hirshfeld's and Voronoi's, in our DFT code", "nearest_atoms_of_the_replaced_atom_Å": {"Se": [2.47, 2.47, 2.47, 2.47]}, "by_charge": {"+2": {"nearest_atoms_Å": {"Se": [2.54, 2.54, 2.54, 2.54]}, "guest_off_its_site_Å": 0.01, "largest_move_of_a_host_atom_Å": 0.16, "the_cell's_moment_μB": 0, "highest_filled_orbital": {"eV": -0.55, "percent_on_the_guest": 0}, "lowest_empty_orbital": {"eV": 2.96, "percent_on_the_guest": 61}}, "+1": {"nearest_atoms_Å": {"Se": [2.6, 2.6, 2.61, 2.61]}, "guest_off_its_site_Å": 0.01, "largest_move_of_a_host_atom_Å": 0.15, "the_cell's_moment_μB": 1, "moment_on_the_guest_μB": 0.78, "highest_filled_orbital": {"eV": 1.42, "percent_on_the_guest": 65}, "lowest_empty_orbital": {"eV": 3.57, "percent_on_the_guest": 62}}, "0": {"nearest_atoms_Å": {"Se": [2.65, 2.65, 2.66, 2.66]}, "guest_off_its_site_Å": 0.01, "largest_move_of_a_host_atom_Å": 0.19, "the_cell's_moment_μB": 2, "moment_on_the_guest_μB": 1.47, "highest_filled_orbital": {"eV": 2.42, "percent_on_the_guest": 67}, "lowest_empty_orbital": {"eV": 4.6, "percent_on_the_guest": 27}}}}}, "structure": {"host": {"relaxed_in": "r²SCAN", "relaxed_by": "our DFT code", "cell": {"a": 5.738}, "sites": [["Mg", "1a", 0, 0, 0], ["Zn", "3c", 0, 0.5, 0.5], ["Se", "4e", 0.2562, 0.2562, 0.2562]], "starting_structure": "an ordered model of a disordered alloy, made by putting other elements into a structure from the Materials Project or the Crystallography Open Database and relaxing it with the learned potential PET-OMat"}, "defect_in_r²SCAN": {"supercell_vectors_Å": [[-5.738, -5.738, 5.738], [-5.738, 5.738, 5.738], [-5.738, 0.0, -11.475]], "the_16_nearest_atoms_from_the_guest_by_charge_Å": {"+2": [["Se", -1.53, 1.43, -1.46], ["Se", -1.53, -1.46, 1.43], ["Se", 1.54, -1.45, -1.44], ["Se", 1.55, 1.44, 1.44], ["Mg", 0.06, -2.91, 2.91], ["Mg", -0.04, -2.91, -2.93], ["Mg", -0.01, 2.92, 2.92], ["Mg", 0.03, 2.92, -2.94], ["Zn", -2.94, 0.06, 2.93], ["Zn", -2.95, 2.94, 0.05], ["Zn", 2.96, 0.06, -2.95], ["Zn", -2.94, -2.97, -0.1], ["Zn", 2.96, -0.09, 2.95], ["Zn", 2.96, -2.96, 0.08], ["Zn", 2.97, 2.95, -0.07], ["Zn", -2.95, -0.1, -2.98]], "+1": [["Se", 1.61, 1.46, 1.46], ["Se", -1.6, 1.46, -1.47], ["Se", -1.58, -1.5, 1.46], ["Se", 1.59, -1.5, -1.46], ["Mg", 0.01, 2.89, 2.9], ["Mg", 0.0, 2.89, -2.91], ["Mg", 0.04, -2.91, 2.89], ["Mg", -0.03, -2.91, -2.9], ["Zn", -2.93, 0.02, 2.92], ["Zn", 2.93, 0.01, -2.93], ["Zn", -2.95, 2.92, 0.03], ["Zn", 2.95, -0.06, 2.93], ["Zn", 2.96, 2.93, -0.05], ["Zn", -2.95, -0.06, -2.94], ["Zn", -2.94, -2.95, -0.05], ["Zn", 2.95, -2.95, 0.04]], "0": [["Se", 1.63, 1.5, 1.52], ["Se", -1.63, 1.5, -1.52], ["Se", 1.62, -1.53, -1.51], ["Se", -1.61, -1.53, 1.51], ["Mg", 0.02, 2.89, 2.89], ["Mg", -0.02, 2.89, -2.89], ["Mg", -0.01, -2.91, -2.88], ["Mg", 0.01, -2.91, 2.88], ["Zn", -2.94, 2.89, 0.0], ["Zn", 2.95, 2.89, 0.0], ["Zn", -2.95, -0.02, 2.91], ["Zn", 2.95, -0.02, -2.91], ["Zn", -2.94, -0.02, -2.93], ["Zn", 2.94, -0.03, 2.92], ["Zn", -2.94, -2.94, 0.0], ["Zn", 2.94, -2.94, 0.0]]}}}, "notes": {"on all the methods": ["Charges from +2 to −4 were calculated, in a supercell of 48 atoms whose images lie 9.9 Å apart. There, at one mean-value k-point, away from Γ, VASP relaxed 59 defect structures with PBEsol, and then, with r²SCAN, the best at each charge that the defect held. A relaxation stops, often at its first step in the second functional, once it is predicted to gain under 4 meV more in the first or 8 meV in the second (16 after its first step), and that gain is counted. One that runs out of steps may have up to 50 meV left. The size correction (after Kumagai and Oba) uses a static permittivity of 8.8. Of the structures in PBEsol, 24 began from random distortions, at charges of +2, +1, 0 and −1. Where PBEsol left other forms near the best there, the lowest few were relaxed in r²SCAN too. Last, seven in PBEsol began from the best structure of a nearby charge. That stage found no clearly lower state that is counted.", "Only the nearest neighbours are listed, so longer bonds may be left out.", "Every value leaves out spin–orbit coupling, which in r²SCAN narrows the host's gap by 0.12 eV (6%).", "The host was relaxed with its symmetry kept. On a coarser k-mesh that both codes took, VASP's gap with the supercell's PAW files differs from our DFT code's in HSE06 by −0.017 eV (−0.7%), and in DD-RSH-CAM by −0.040 eV (−1.2%).", "DD-RSH-CAM's share of exact exchange comes from the electronic permittivity in r²SCAN, and wasn't made self-consistent. Fitted to the screening in the random-phase approximation on r²SCAN's bands, its inverse range is 1.21 Å⁻¹.", "The search can still miss a lower structure. In 91 settled defects of a random sample, twelve further random starting structures at each charge that they held lowered the least energy at some Fermi level by over 0.1 eV in 11, in r²SCAN's first supercell. The median of those falls was 0.4 eV (17% of the gap), and the largest 1.9 eV. Counting unstable charges too, 27 of 424 states fell by over 0.1 eV. This record's values include no such further random structures.", "To scale any error here, 0.1 eV is 3.8% of this crystal's gap in HSE06. The tests and other runs of ours that the methods' notes cite mostly used earlier builds of the programs."], "on r²SCAN": ["Aligned by the mean electrostatic potential, HSE06's valence-band top lies 0.35 eV below r²SCAN's, and its conduction-band bottom 0.17 eV above r²SCAN's, whose gap is 2.12 eV with the supercell's settings. Unless it is said below, a deep level stays put while those edges move, so its depth changes by that edge's shift.", "With r²SCAN, VASP also relaxed the states that are stable or nearly so in a larger supercell, of 96 atoms whose images lie 14.1 Å apart, and corrected them likewise. That changed their energies by −0.06 eV at +2, −0.03 eV at +1 and −0.05 eV at 0. The results include those changes, while the structures and the relaxation that follows a capture are the first cell's. Any other charge takes the change of the nearest one that was repeated. Counting from the valence-band top, the first cell alone gave (+2/+1) at 1.43 eV; (+1/0) at 2.41 eV.", "No negative state was found to be stable in the gap (though the crossing (0/−1) lies only 0.39 eV inside the conduction band).", "At a charge of +2, it has 4 Se at 2.55 Å, where Zn had 4 Se at 2.46 Å. At a charge of +1, with one unpaired electron and 87% of the atoms' spin on one Zr, it has 4 Se at 2.62 Å, where Zn had 4 Se at 2.46 Å. At a charge of 0, with two unpaired electrons and 88% of the atoms' spin on one Zr, it has 4 Se at 2.69 Å, where Zn had 4 Se at 2.46 Å.", "These energies put the crystal 14 meV per atom above its competing phases of other formulas, which is within the functional's error, so it is taken as level with them, which narrows the chemical potentials' range or fixes them.", "The atoms then move, by 1.9 amu^½ Å in mass-weighted distance, and give 0.35 eV to phonons, so the emission peaks at 1.10 eV. Of that relaxation, 0.13 eV is the correction for the cell's size, mostly for the ions' polarisation beyond it. The motion and its forces are only those within the cell. By the forces that set off that motion, the phonons' mean energy is 26 meV, and so the Huang–Rhys factor is 14. That makes the band 0.23 eV wide at half its height in the cold, and 0.33 eV at 300 K. The two states' parabolas cross 0.86 eV up, which is the classical barrier to capture without light. Any error in HSE06's gap passes into these energies. Stiff modes rule the phonons' mean energy, so the Huang–Rhys factor is a lower bound. This isn't the light of a transition within Zr's own d or f shells, which wasn't calculated. In our tests of an earlier version of this method in GaN, emission peaks were 0.15 to 0.9 eV too low, or 4 to 26% of its gap.", "At a charge of −4 at least one starting structure didn't settle, or moved atoms too far out for this cell, and is left out. Where Zr has a partly filled d or f shell, its levels are less sure, since r²SCAN misplaces such a shell.", "With the Fermi level at the valence-band top, the formation energy is 8.75 eV at a charge of −2, 12.04 eV at −3 and 15.56 eV at −4. By these runs those charges are never stable, and in a larger cell the defect may not keep them.", "With the Fermi level less than 0.70 eV above the valence-band top its energy is below zero, so it would form until it had pushed the Fermi level back.", "HSE06 often makes so wide a gap too narrow, by a few tenths of an eV or, in the widest, by over 2 eV, so levels may lie further from one edge or both than is given, and one just inside the true gap may be missed. The edges' error also passes into the formation energies of charged states, and of those with a shallow or localised carrier.", "The chemical potentials rest on energies at 0 K in r²SCAN, by our DFT code, of the elements, the host and any competing phases, each relaxed within its symmetry and searched for lower magnetic states in small cells. Those phases were picked from lists of known and predicted crystals by earlier calculations and learned potentials' estimates, so one may have been missed. Unmeasured cells that seem to be only the host with a little of the guest weren't counted.", "The potentials depend on a compound of which our lists have no measured structure. If it isn't really so stable, the defect would usually cost less."], "on HSE06": ["Our DFT code then relaxed the perfect cell and seven of the defect's structures in HSE06, on the same lattice. The perfect cell's atoms hardly moved. The valence-band top and the gap of 2.64 eV are HSE06's by our DFT code for the crystal's own cell, whose atoms were relaxed likewise, but on a k-mesh and with its symmetry kept. That hardly changed the gap.", "At each structure's end our DFT code searched for a lower electronic state, with the net spin free. The atoms were held in that search, so it can miss a state that is lower only once they have moved. For the states that count it found none more than 0.03 eV lower.", "With r²SCAN, VASP also relaxed the states that are stable or nearly so in a larger supercell, of 96 atoms whose images lie 14.1 Å apart, and corrected them likewise. That changed their energies by −0.06 eV at +2, −0.03 eV at +1 and −0.05 eV at 0. HSE06 wasn't run in that cell, and its energies at those charges are given the same changes. Any other charge takes the change of the nearest one that was repeated.", "As the Fermi level rises through the gap, the defect's charge goes from +2 to +1, then 0. (+2/+1) lies 1.41 eV above the valence-band top and 1.23 eV below the conduction-band bottom. (+1/0) lies 2.45 eV above the valence-band top and 0.19 eV below the conduction-band bottom. No negative state was found to be stable in the gap (though the crossing (0/−1) lies only 0.49 eV inside the conduction band).", "At a charge of +2, it has 4 Se at 2.54 Å, where Zn had 4 Se at 2.46 Å. At a charge of +1, with one unpaired electron and 77% of the atoms' spin on one Zr, it has 4 Se at 2.61 Å, where Zn had 4 Se at 2.46 Å. At a charge of 0, with two unpaired electrons and 73% of the atoms' spin on one Zr, it has 4 Se at 2.66 Å, where Zn had 4 Se at 2.46 Å.", "The defect's own relaxation in HSE06 gained 0.01 eV at +2, 0.01 eV at +1, 0.02 eV at 0, 0.02 eV at −1, 0.03 eV at −2, 0.03 eV at −3 and 0.03 eV at −4.", "At a charge of +1 the defect can capture a hole from the valence-band top, which frees 1.41 eV. The atoms then move, by 2.0 amu^½ Å in mass-weighted distance, and give 0.37 eV to phonons, so the emission peaks at 1.03 eV. Of that relaxation, 0.15 eV is the correction for the cell's size, mostly for the ions' polarisation beyond it. The motion and its forces are only those within the cell. By the forces that set off that motion, the phonons' mean energy is 26 meV, and so the Huang–Rhys factor is 14. That makes the band 0.23 eV wide at half its height in the cold, and 0.34 eV at 300 K. The two states' parabolas cross 0.72 eV up, which is the classical barrier to capture without light. Any error in HSE06's gap passes into these energies. Stiff modes rule the phonons' mean energy, so the Huang–Rhys factor is a lower bound. This isn't the light of a transition within Zr's own d or f shells, which wasn't calculated. This hybrid's light, as it's calculated here, wasn't checked against measurement.", "At a charge of −4 at least one starting structure didn't settle, or moved atoms too far out for this cell, and is left out. Where Zr has a partly filled d or f shell, its levels are less sure, since its starting structures and spins come from semilocal functionals, and a hybrid too can misplace such a shell.", "HSE06 often makes so wide a gap too narrow, by a few tenths of an eV or, in the widest, by over 2 eV, so levels may lie further from one edge or both than is given, and one just inside the true gap may be missed."], "on DD-RSH-CAM": ["Our DFT code then relaxed the perfect cell and eight of the defect's structures in DD-RSH-CAM, on the same lattice. The perfect cell's atoms moved by up to 0.02 Å, which gained 0.03 eV, and the defect's structures were given the same moves beforehand. The valence-band top and the gap of 3.37 eV are DD-RSH-CAM's by our DFT code for the crystal's own cell, whose atoms were relaxed likewise, but on a k-mesh and with its symmetry kept. That widened the gap by 0.01 eV. DD-RSH-CAM's share of exact exchange falls from 100% at short range to 17% at long range, which is the inverse of the crystal's electronic permittivity, and is half way between at 0.4 Å.", "At each structure's end our DFT code searched for a lower electronic state, with the net spin free. The atoms were held in that search, so it can miss a state that is lower only once they have moved. For the states that count it found none more than 0.03 eV lower.", "With r²SCAN, VASP also relaxed the states that are stable or nearly so in a larger supercell, of 96 atoms whose images lie 14.1 Å apart, and corrected them likewise. That changed their energies by −0.06 eV at +2, −0.03 eV at +1 and −0.05 eV at 0. DD-RSH-CAM wasn't run in that cell, and its energies at those charges are given the same changes. Any other charge takes the change of the nearest one that was repeated.", "As the Fermi level rises through the gap, the defect's charge goes from +2 to +1, then 0. (+2/+1) lies 1.72 eV above the valence-band top and 1.65 eV below the conduction-band bottom. (+1/0) lies 2.79 eV above the valence-band top and 0.58 eV below the conduction-band bottom. No negative state was found to be stable in the gap (though the crossing (0/−1) lies only 0.36 eV inside the conduction band).", "That puts (+2/+1) 1.18 eV and (+1/0) 0.24 eV below HSE06's conduction-band bottom.", "At a charge of +2, it has 4 Se at 2.54 Å, where Zn had 4 Se at 2.47 Å. At a charge of +1, with one unpaired electron and 78% of the atoms' spin on one Zr, it has 4 Se at 2.61 Å, where Zn had 4 Se at 2.47 Å. At a charge of 0, with two unpaired electrons and 74% of the atoms' spin on one Zr, it has 4 Se at 2.66 Å, where Zn had 4 Se at 2.47 Å.", "The defect's own relaxation in DD-RSH-CAM gained 0.02 eV at +2, 0.02 eV at +1, 0.03 eV at 0, 0.05 eV at −1, 0.06 eV at −2, 0.12 eV at −3 and 0.13 eV at −4.", "At a charge of +1 the defect can capture a hole from the valence-band top, which frees 1.72 eV. The atoms then move, by 2.0 amu^½ Å in mass-weighted distance, and give 0.40 eV to phonons, so the emission peaks at 1.32 eV. Of that relaxation, 0.15 eV is the correction for the cell's size, mostly for the ions' polarisation beyond it. The motion and its forces are only those within the cell. By the forces that set off that motion, the phonons' mean energy is 27 meV, and so the Huang–Rhys factor is 15. That makes the band 0.25 eV wide at half its height in the cold, and 0.36 eV at 300 K. The two states' parabolas cross 1.1 eV up, which is the classical barrier to capture without light. Any error in DD-RSH-CAM's gap passes into these energies. Stiff modes rule the phonons' mean energy, so the Huang–Rhys factor is a lower bound. This isn't the light of a transition within Zr's own d or f shells, which wasn't calculated. This hybrid's light, as it's calculated here, wasn't checked against measurement.", "At a charge of −4 at least one starting structure didn't settle, or moved atoms too far out for this cell, and is left out. Where Zr has a partly filled d or f shell, its levels are less sure, since its starting structures and spins come from semilocal functionals, and a hybrid too can misplace such a shell."]}, "run_times": ["HSE06 single point, with a search for lower states, in our DFT code, 2 runs (48 atoms): 112 to 113 s each on 8 vCPUs (AMD EPYC, Intel Xeon).", "HSE06 relaxation, with a search for lower states, in our DFT code, 8 runs (48 atoms): 54 to 1,402 s each on 8 vCPUs (AMD EPYC, Intel Xeon).", "HSE06 band edges of the host in our DFT code (8 atoms): 8 s on 16 vCPUs (AMD EPYC).", "HSE06 relaxation of the host's own cell in our DFT code (8 atoms): 14 s on 8 vCPUs (AMD EPYC).", "HSE06 band edges of the host in our DFT code (8 atoms): 13 s on 8 vCPUs (AMD EPYC).", "DD-RSH-CAM single point, with a search for lower states, in our DFT code, 2 runs (48 atoms): 126 to 151 s each on 8 vCPUs (AMD EPYC).", "DD-RSH-CAM relaxation, with a search for lower states, in our DFT code, 9 runs (48 atoms): 108 to 1,713 s each on 8 vCPUs (AMD EPYC, Intel Xeon).", "DD-RSH-CAM band edges of the host in our DFT code (8 atoms): 13 s on 16 vCPUs (AMD EPYC).", "DD-RSH-CAM relaxation of the host's own cell in our DFT code (8 atoms): 32 s on 8 vCPUs (Intel Xeon).", "DD-RSH-CAM band edges of the host in our DFT code (8 atoms): 18 s on 8 vCPUs (Intel Xeon).", "HSE06 single point of a reference in our DFT code, 2 runs (2 atoms): 15 to 18 s each on 8 vCPUs (AMD EPYC).", "r²SCAN single point, with a search for lower states, in our DFT code, 4 runs (48 atoms): 40 to 86 s each on 8 vCPUs (AMD EPYC, Intel Xeon).", "r²SCAN single point of a reference in our DFT code, 2 runs (2 atoms): 4 to 6 s each on 8 vCPUs (AMD EPYC).", "G₀W₀ of the host in our DFT code (8 atoms): 21 s on 16 vCPUs (Intel Xeon).", "G₀W₀ of a doped supercell in our DFT code (48 atoms): 42 s on 16 vCPUs (AMD EPYC)."]}